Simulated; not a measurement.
{"formula": "MgGa2TeSe3", "space_group": "P1", "property": "Raman spectrum", "method": {"name": "harmonic modes at Γ, from force constants by displacements in r²SCAN+rVV10, and Born charges and Raman tensors by perturbation theory in r²SCAN, with Placzek's formula for a powder's areas at 532 nm and 300 K, off resonance", "program": "The DFT code, with our own scripts for the modes, their symmetries and their areas", "known_error": "In our tests on 40 insulators, half of 110 measured Raman lines were met within 1.4%, and nine in ten within 7%; the line of largest area was the one that is measured strongest in 8 of 10 crystals (whose spectra we took from memory), and no efficiency was set against a measured one."}, "notes": ["Strongest means of largest area. Widths aren't calculated, and a narrow line may stand taller.", "Only a few kinds of bond are examined in naming a mode's motion, so it may also stretch others.", "Stability away from Γ wasn't calculated.", "The values leave out spin–orbit coupling.", "The remaining notes are on the crystal's structure and ground state.", "The gap in r²SCAN+rVV10 is typically 20 to 30% too narrow, by our tests.", "With spin–orbit coupling a gap in r²SCAN+rVV10 is usually too narrow, so it needn't be nearer the real one than the gap without."], "caution": "Some of these results are doubtful; see the notes after them.", "structure": {"cell": {"a": 5.793, "b": 5.902, "c": 6.788, "alpha": 114.2, "beta": 114.46, "gamma": 91.08}, "sites": [["Mg", "1a", 0, 0, 0], ["Ga", "1a", 0.2162, 0.741, 0.4792], ["Ga", "1a", 0.4719, 0.5121, 0.9875], ["Te", "1a", 0.5948, 0.1405, 0.7038], ["Se", "1a", 0.0963, 0.6036, 0.7213], ["Se", "1a", 0.3761, 0.402, 0.2564], ["Se", "1a", 0.8447, 0.8723, 0.2533]], "relaxed_in": "r²SCAN+rVV10", "starting_structure": "a calculated one from the Open Quantum Materials Database"}, "values": {"lines_allowed_by_symmetry": 18, "strongest_line_cm-1": 126, "strongest_line_percent_of_area": 39, "strongest_line_efficiency_1e-9_per_cm_per_sr": 2400, "total_efficiency_1e-9_per_cm_per_sr": 6100, "lines": [{"frequency_cm-1": 71, "symmetry": "A", "area_percent_of_strongest": 16, "kinetic_energy_and_motion": "Se 41%, Te 36%"}, {"frequency_cm-1": 78, "symmetry": "A", "area_percent_of_strongest": 16, "kinetic_energy_and_motion": "Se 58%, Te 20%, Ga 16%"}, {"frequency_cm-1": 95, "symmetry": "A", "area_percent_of_strongest": 4, "kinetic_energy_and_motion": "Se 36%, Ga 33%, Te 21%"}, {"frequency_cm-1": 96, "symmetry": "A", "area_percent_of_strongest": 11, "kinetic_energy_and_motion": "Se 35%, Ga 29%, Te 29%"}, {"frequency_cm-1": 103, "symmetry": "A", "area_percent_of_strongest": 18, "kinetic_energy_and_motion": "Se 57%, Ga 33%"}, {"frequency_cm-1": 114, "symmetry": "A", "area_percent_of_strongest": 44, "kinetic_energy_and_motion": "Se 49%, Ga 31%, Te 18%"}, {"frequency_cm-1": 126, "symmetry": "A", "area_percent_of_strongest": 100, "kinetic_energy_and_motion": "Se 86%"}, {"frequency_cm-1": 166, "symmetry": "A", "area_percent_of_strongest": 30, "kinetic_energy_and_motion": "Se 72%, Te 22%"}, {"frequency_cm-1": 183, "symmetry": "A", "area_percent_of_strongest": 3, "kinetic_energy_and_motion": "Se 50%, Te 36%"}, {"frequency_cm-1": 209, "symmetry": "A", "area_percent_of_strongest": 3, "kinetic_energy_and_motion": "Ga 47%, Se 45%; stretches Ga–Se"}, {"frequency_cm-1": 222, "symmetry": "A", "area_percent_of_strongest": 2, "kinetic_energy_and_motion": "Ga 55%, Se 35%; stretches Ga–Se"}, {"frequency_cm-1": 230, "symmetry": "A", "area_percent_of_strongest": 2, "kinetic_energy_and_motion": "Ga 49%, Se 48%; stretches Ga–Se"}, {"frequency_cm-1": 239, "symmetry": "A", "area_percent_of_strongest": 1, "kinetic_energy_and_motion": "Ga 56%, Se 36%; stretches Ga–Se"}, {"frequency_cm-1": 243, "symmetry": "A", "area_percent_of_strongest": 1, "kinetic_energy_and_motion": "Ga 64%, Se 34%; stretches Ga–Se"}, {"frequency_cm-1": 245, "symmetry": "A", "area_percent_of_strongest": 3, "kinetic_energy_and_motion": "Ga 57%, Se 38%; stretches Ga–Se"}, {"frequency_cm-1": 252, "symmetry": "A", "area_percent_of_strongest": 3, "kinetic_energy_and_motion": "Mg 76%"}, {"frequency_cm-1": 277, "symmetry": "A", "area_percent_of_strongest": "<1", "kinetic_energy_and_motion": "Mg 82%, Se 16%; stretches Mg–Se"}, {"frequency_cm-1": 285, "symmetry": "A", "area_percent_of_strongest": "<1", "kinetic_energy_and_motion": "Mg 78%, Se 18%; stretches Mg–Se"}], "optical_modes_by_where_symmetry_allows_them": {"Raman and infrared": "18A"}, "mean_electronic_permittivity": 6.39}, "ground_state": {"method": "r²SCAN+rVV10", "program": "dft", "energy_above_hull_meV_per_atom": 23, "magnetic_order": "none"}, "notes_on_the_results": {"notes": ["In the vibration at 126 cm⁻¹, with the largest move of an atom taken as 0.1 Å, the first-order changes of length include +0.01 to +0.03 Å for Ga–Se (2.42 to 2.43 Å long), +0.03 to +0.04 Å for Mg–Se (2.58 to 2.59 Å long), +0.01 to +0.03 Å for Ga–Te (2.60 Å long) and +0.03 Å for Mg–Te (2.79 Å long).", "For the three strongest lines, the sites with at least 15% of the kinetic energy are: Se3 (39%) and Se2 (34%) in the A line at 126 cm⁻¹; Se1 (37%), Ga1 (25%) and Te (18%) in the A line at 114 cm⁻¹; Se2 (25%), Se3 (24%), Se1 (23%) and Te (22%) in the A line at 166 cm⁻¹. An element's sites are numbered in the structure's order.", "With a least direct gap of only 2.22 eV in r²SCAN+rVV10, the Raman strengths are rough, and in our test a gap of 1.2 eV gave ZnO the wrong strongest line. They grow fast as a gap narrows, so any error in the gap shows in them, and a laser of 2.33 eV that is near the real gap, or above it, gives other strengths, by resonance.", "Polar modes are given at their transverse frequencies, with only the Raman area that is scattered within about 15 cm⁻¹ of those. Their longitudinal and oblique waves scatter at other frequencies, up to 307 cm⁻¹, and are left out of the lines, the total and the shares."]}, "run_times": {"this_property": ["r²SCAN+rVV10 finite-difference Γ-point phonons with their ground state (7 atoms, 100 k-points): 3.7 min on 16 vCPUs (Intel Xeon).", "r²SCAN DFPT permittivity and Born charges with their ground state (7 atoms, 100 k-points, further k-points of its own for the field's response): 68 s on 16 vCPUs (AMD EPYC).", "r²SCAN DFPT Raman tensors and χ⁽²⁾ with their ground state (7 atoms, 4×4×4 k-mesh, 392-point k-mesh for the density and further k-points of its own for the field's response): 16 min on 16 vCPUs (Intel Xeon).", "Together these used 5.5 vCPU-hours."]}}